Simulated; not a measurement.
{"property": "adsorption energy", "adsorbate": "CH4", "adsorbate_name": "methane", "adsorbate_formula": "CH4", "surface": "bare NiSi(010), in the setting Pnma, whose b is the shortest axis", "series": ["Adsorption of the hydrides of C, N, O and F on bare NiSi(010), in the setting Pnma, whose b is the shortest axis, changing the element", "Adsorption of the fluoromethanes on bare NiSi(010), in the setting Pnma, whose b is the shortest axis, changing the number of F", "Adsorption of compounds of C on bare NiSi(010), in the setting Pnma, whose b is the shortest axis, changing the ligands", "Adsorption of the compounds MH4 on bare NiSi(010), in the setting Pnma, whose b is the shortest axis, changing the central atom M", "Adsorption of CH4 on bare silicides and aluminides, changing the compound"], "definition": "The energy of the slab with one adsorbate, less those of the relaxed clean slab and the free adsorbate, so that a negative one means binding. It has no zero-point, thermal or spin–orbit term.", "method": "Plane-wave PAW DFT, with a dipole correction and Gaussian smearing of 0.2 eV, extrapolated to none. r²SCAN+rVV10 relaxed the slabs at a cutoff of 570 eV with a shifted 2×2 mesh, and their energies are single points with a shifted 3×3 mesh. rev-vdW-DF2 and vdW-DF2 each relaxed the lowest structure and its references again, with no search of its own (so a looser form may be lower in it) and with the slab scaled to its own lattice, at 510 eV (570 for vdW-DF2). The free adsorbate is in a box, at Γ with 0.01 eV of smearing. The DFT code's cutoffs are the middle of a smooth edge, and its single points have its search for lower electronic states. The slab's runs have no spin.", "slab": "The slab was cut from the bulk crystal, with 5 atomic layers. The lowest 2 are held at the bulk's places. Its cell has 40 Ni and 40 Si, and one adsorbate on one side, which is 0.89 per nm².", "search": "The learned potential PET-MAD with D3 and another learned potential proposed poses from 208 starts and 48 further moves. DFT took a few steps in 10 trials, and went on to relax 4. The search was for the whole molecule, and didn't look for its reactions, whose products may lie much lower. Starts were put in contact, so a barrier may lie between the gas and a structure here.", "known_errors": "This sort of face wasn't checked against measurements. On others r²SCAN+rVV10 mostly bound small adsorbates too strongly, with mean errors of 23% for atoms, radicals and CO on bare metals, 31% for other molecules there and 41% on bare conducting compounds. Against the RPA on its own structures, on Cu, Ru, Mo and TiN, r²SCAN+rVV10 bound molecules more strongly by 0.42 eV on average (44%, in 38 cases), and atoms and radicals by 0.45 eV (12%, in 17). rev-vdW-DF2 did so by 21% and 13%. In 70 random cases, two searches that were at least as thorough as this one differed by over 0.05 eV in five (by up to 1.2 eV, or about 50%), and in a sixth only one of them found a minimum with the molecule whole. So a lower structure is missed in a few per cent or more. In 25 cases, 1.3 to 2 times the area moved the energy by 0.02 eV on average (1%), and 0.19 at most. On ten metallic faces two more held layers moved CO's and O's energies by 0.06 eV on average (2%), and by 0.13 at most.", "notes": ["This five-layer slab takes a (1×2) distortion of up to 0.5 Å, which is calculated and not a measured one, and an adsorbate can change it.", "The energies here count from a higher, metastable form."], "adsorption_energy_eV": {"r²SCAN+rVV10": -0.19, "rev-vdW-DF2": -0.12, "vdW-DF2": -0.13}, "agreement": "The 3 functionals agree on the sign. They span 0.07 eV, or 37% of r²SCAN+rVV10's value.", "in_r²SCAN+rVV10": {"geometry": {"about": "A bond here is a distance within 0.4 Å of the sum of two covalent radii, or 0.3 Å with H.", "binding": "No atom of it is within bonding distance of the surface, and it has no ordinary hydrogen bond.", "pair_that_comes_nearest_to_a_bond_ang": {"adsorbate H to surface Ni": 2.31}, "height_of_its_lowest_C_over_the_outermost_Ni_and_Si_ang": 2.94, "its_most_changed_bonds_free_and_adsorbed_ang": {"C–H": [[1.088, 1.097], [1.087, 1.089], [1.087, 1.088], [1.088, 1.089]]}, "largest_move_in_the_slab_but_for_H_ang": {"Ni": 0.06}, "shortest_distance_to_its_periodic_images_ang": 8.59}, "parts_of_the_energy_eV": {"straining_the_slab": 0.0, "straining_the_adsorbate": 0.0, "joining_the_two_in_those_shapes": -0.19}, "rVV10's_term_within_the_whole_eV": -0.12, "bader_charges_e": {"net_on_the_adsorbate's_atoms": -0.02}, "dipole_of_the_free_adsorbate_debye": 0.0, "work_function_clean_and_covered_eV": [4.81, 4.63], "d_band_centre_of_the_clean_site_from_the_fermi_level_eV": {"Ni": -1.97}, "vibrations": {"about": "Harmonic and unscaled. The slab is fixed. Modes against the surface are rough, and those under 100 cm⁻¹ aren't listed.", "free_per_cm": [3151, 3149, 3149, 3031, 1561, 1561, 1326, 1325, 1325], "adsorbed_per_cm": [3148, 3130, 3070, 2960, 1535, 1533, 1325, 1306, 1283, 140, 117], "change_of_zero_point_energy_on_adsorption_eV": 0.01}, "structure": {"about": "In Å, from the slab's nearest atom, with z along the outward normal.", "cell_ang": [[10.179, 0.0, 0.0], [0.0, 11.095, 0.0], [0.0, 0.0, 24.0]], "adsorbate": ["C -0.68 0.84 2.88", "H -1.58 0.46 3.36", "H -0.22 0.03 2.30", "H 0.04 1.18 3.62", "H -0.93 1.67 2.22"], "nearest_atoms_of_the_slab": ["Ni 0.00 0.00 0.00", "Si -0.72 -2.23 -0.06", "Si -3.39 1.44 -0.05", "Si 1.71 1.44 -0.06", "Si -0.84 4.18 -0.02", "Ni -2.52 -0.74 -0.14", "Ni 2.58 -0.73 -0.13", "Si -1.47 0.87 -1.48", "Ni 0.11 2.52 -1.43", "Ni -2.43 3.09 -1.42"]}}, "as_the_other_functionals_relaxed_it": {"rev-vdW-DF2": {"lattice_longer_by_percent": 0.9, "distance_from_its_H_to_Ni_ang": 2.92, "clean_slab's_largest_move_from_r²SCAN+rVV10's_scaled_one_ang": 0.5}, "vdW-DF2": {"lattice_longer_by_percent": 4.0, "distance_from_its_H_to_Ni_ang": 3.21, "clean_slab's_largest_move_from_r²SCAN+rVV10's_scaled_one_ang": 0.5}}, "orbital_levels_from_the_vacuum_eV": {"about": "An empty level within 1.2 eV of the vacuum is left out.", "r²SCAN+rVV10": {"free_adsorbate": {"highest_filled": -9.78}}}, "runs_below": "They are those on the slab with its adsorbate, and any that ran out of memory. The references' had like inputs, and are left out with their warnings. The first steps were stopped after six on purpose, which the DFT code can call a failure.", "run_times": ["relaxations with a learned potential, and not DFT (85 atoms): 10 s on one shared H100.", "search for poses with the learned potential PET-MAD-S 1.6.0 and D3 (85 atoms): 750 s on 16 vCPUs (Intel Xeon).", "r²SCAN+rVV10 first steps from several poses in the DFT code, 3 runs (85 atoms): 282 to 643 s each on 8 vCPUs (AMD EPYC).", "r²SCAN+rVV10 relaxation, 4 runs (85 atoms): 57 to 577 s each on 8 vCPUs (AMD EPYC, Intel Xeon).", "r²SCAN+rVV10 forces at displaced structures, for vibrations, in the DFT code (85 atoms): 1,522 s on 8 vCPUs (AMD EPYC).", "r²SCAN+rVV10 single point, 2 runs (85 atoms): 308 to 331 s each on 8 vCPUs (AMD EPYC).", "rev-vdW-DF2 relaxation (85 atoms): 308 s on 8 vCPUs (AMD EPYC).", "rev-vdW-DF2 single point (85 atoms): 109 s on 8 vCPUs (AMD EPYC).", "vdW-DF2 relaxation (85 atoms): 397 s on 8 vCPUs (AMD EPYC).", "vdW-DF2 single point (85 atoms): 133 s on 8 vCPUs (AMD EPYC)."]}